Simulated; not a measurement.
{"formula": "La3Y3Au4", "space_group": "Amm2", "property": "Bader charges", "method": {"name": "r²SCAN, with Bader's analysis of the density", "program": "our DFT code", "known_error": "In our tests on over 100 crystals, our DFT code's and VASP's mean charges of an element differed by 0.01 e in the median, and by about 0.3 e at most, in perchlorates, where our DFT code's match a calculation with all the electrons."}, "notes": ["Sites are numbered by element in the order of the structure's list, and are given only where an element's atoms differ by 0.05 e or more.", "A Bader charge is not an oxidation state: in a salt it's usually smaller, and in an alloy it also counts how the atoms share the space.", "Our own script averages the atoms' charges, and gives any maximum of the density on a bond between two like atoms of a non-metal or metalloid to those atoms.", "Electrons between the atoms, as in an electride, count as an atom's unless the density has a maximum there.", "The values leave out spin–orbit coupling."], "caution": "The crystal's structure or ground state is in some doubt; see the notes after the results.", "structure": {"cell": {"a": 3.954, "b": 11.889, "c": 11.7}, "sites": [["La", "2a", 0, 0, 0], ["La", "4d", 0, 0.1652, 0.3475], ["Y", "2a", 0, 0, 0.6732], ["Y", "4e", 0.5, 0.2496, 0.5968], ["Au", "2b", 0.5, 0, 0.2101], ["Au", "2b", 0.5, 0, 0.4815], ["Au", "4e", 0.5, 0.1295, 0.8325]], "relaxed_in": "r²SCAN", "starting_structure": "a calculated one from the Alexandria database"}, "values": {"mean_charges_e": {"La": 1.3, "Y": 1.18, "Au": -1.86}, "charges_of_unlike_sites_e": {"Y1": 1.64, "Y2": 0.96, "Au1": -1.77, "Au2": -1.92, "Au3": -1.88}, "mean_basin_volumes_Å3": {"La": 24.4, "Y": 22.5, "Au": 33.6}}, "ground_state": {"method": "r²SCAN", "program": "our DFT code", "energy_above_hull_meV_per_atom": 43, "magnetic_order": "ferromagnetic", "kind_of_order_is_decided_in_this_method": false}, "notes_on_the_results": {"notes": ["The remaining notes are on the crystal's structure and ground state.", "The magnetic order is undecided, since a rougher run with opposed spins, which are slight within the atomic spheres, ended near or below parallel spins and wasn't followed up. DFT often gives a metal weak moments that the real one lacks, so this one's may not be real."]}, "run_times": {"this_property": ["Our DFT code, r²SCAN single point with Bader charges, 2 runs (10 atoms, 324 k-points, spin-polarised): 1.8 to 2.8 min each on 16 vCPUs (AMD EPYC)."]}}